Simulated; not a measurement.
{"formula": "Sn2SiS4", "space_group": "P2_1/c", "property": "infrared spectrum", "method": {"name": "r²SCAN+rVV10, from the harmonic vibrations at Γ and the Born charges, with the response to a field in r²SCAN", "program": "dft", "known_error": "In our tests of r²SCAN on 200 measured infrared and Raman lines of 41 crystals, half of the frequencies were within 1.6% and nine in ten within 7%, soft ones worst, but no intensity was compared with a measurement."}, "notes": ["By symmetry, the optical modes are 21Ag + 21Bg, seen in Raman spectra alone; and 20Au + 19Bu, seen in infrared spectra alone.", "Only a few kinds of bond are examined in naming a mode's motion, so it may also stretch others.", "The lines are at their harmonic, transverse frequencies. Stability away from Γ wasn't calculated. Intensities are areas, averaged over directions and for a mole of the formula as it's written. A relative one has the largest as 100, and is null where symmetry forbids the line. Brackets give the direction of the field that is absorbed. Only the main shares of the kinetic energy are given.", "The values leave out spin–orbit coupling.", "The remaining notes are on the crystal's structure and ground state.", "The gap in r²SCAN+rVV10 is typically 20 to 30% too narrow, by our tests."], "structure": {"cell": {"a": 8.238, "b": 8.309, "c": 11.225, "beta": 117.19}, "sites": [["Sn", "4e", 0.0059, 0.2409, 0.3932], ["Sn", "4e", 0.4503, 0.1519, 0.6955], ["Si", "4e", 0.2946, 0.7152, 0.48], ["S", "4e", 0.0652, 0.6313, 0.9139], ["S", "4e", 0.2469, 0.5364, 0.599], ["S", "4e", 0.3037, 0.6199, 0.3058], ["S", "4e", 0.4516, 0.1792, 0.3961]], "relaxed_in": "r²SCAN+rVV10", "starting_structure": "a calculated one from the Materials Project"}, "values": {"infrared_active_lines": 39, "strongest_line_cm-1": 494, "its_intensity_km_per_mol": 820, "total_intensity_km_per_mol": 3694, "highest_polar_longitudinal_frequency_cm-1": 561, "lines": [{"frequency_cm-1": 27, "symmetry": "Au (∥ b)", "relative_intensity": 0, "raman_active": false, "kinetic_energy": "Sn 85%"}, {"frequency_cm-1": 33, "symmetry": "Ag", "relative_intensity": null, "raman_active": true, "kinetic_energy": "Sn 87%"}, {"frequency_cm-1": 34, "symmetry": "Bu (⊥ b)", "relative_intensity": 0, "raman_active": false, "kinetic_energy": "Sn 88%"}, {"frequency_cm-1": 42, "symmetry": "Ag", "relative_intensity": null, "raman_active": true, "kinetic_energy": "Sn 92%"}, {"frequency_cm-1": 45, "symmetry": "Ag", "relative_intensity": null, "raman_active": true, "kinetic_energy": "Sn 79%, S 17%"}, {"frequency_cm-1": 46, "symmetry": "Bg", "relative_intensity": null, "raman_active": true, "kinetic_energy": "Sn 95%"}, {"frequency_cm-1": 51, "symmetry": "Au (∥ b)", "relative_intensity": 3, "raman_active": false, "kinetic_energy": "Sn 75%, S 19%"}, {"frequency_cm-1": 53, "symmetry": "Bg", "relative_intensity": null, "raman_active": true, "kinetic_energy": "Sn 88%"}, {"frequency_cm-1": 61, "symmetry": "Ag", "relative_intensity": null, "raman_active": true, "kinetic_energy": "Sn 88%"}, {"frequency_cm-1": 64, "symmetry": "Bg", "relative_intensity": null, "raman_active": true, "kinetic_energy": "Sn 57%, S 37%"}, {"frequency_cm-1": 65, "symmetry": "Au (∥ b)", "relative_intensity": 8, "raman_active": false, "kinetic_energy": "Sn 76%, S 19%"}, {"frequency_cm-1": 66, "symmetry": "Bu (⊥ b)", "relative_intensity": 3, "raman_active": false, "kinetic_energy": "Sn 90%"}, {"frequency_cm-1": 68, "symmetry": "Ag", "relative_intensity": null, "raman_active": true, "kinetic_energy": "Sn 74%, S 21%"}, {"frequency_cm-1": 69, "symmetry": "Au (∥ b)", "relative_intensity": 3, "raman_active": false, "kinetic_energy": "Sn 65%, S 29%"}, {"frequency_cm-1": 74, "symmetry": "Bu (⊥ b)", "relative_intensity": 0, "raman_active": false, "kinetic_energy": "Sn 85%"}, {"frequency_cm-1": 76, "symmetry": "Bg", "relative_intensity": null, "raman_active": true, "kinetic_energy": "Sn 85%"}, {"frequency_cm-1": 80, "symmetry": "Au (∥ b)", "relative_intensity": 23, "raman_active": false, "kinetic_energy": "Sn 53%, S 36%"}, {"frequency_cm-1": 86, "symmetry": "Bg", "relative_intensity": null, "raman_active": true, "kinetic_energy": "Sn 83%"}, {"frequency_cm-1": 89, "symmetry": "Au (∥ b)", "relative_intensity": 3, "raman_active": false, "kinetic_energy": "Sn 80%"}, {"frequency_cm-1": 93, "symmetry": "Ag", "relative_intensity": null, "raman_active": true, "kinetic_energy": "Sn 69%, S 26%"}, {"frequency_cm-1": 96, "symmetry": "Bg", "relative_intensity": null, "raman_active": true, "kinetic_energy": "Sn 64%, S 31%"}, {"frequency_cm-1": 97, "symmetry": "Bu (⊥ b)", "relative_intensity": 7, "raman_active": false, "kinetic_energy": "S 80%"}, {"frequency_cm-1": 100, "symmetry": "Ag", "relative_intensity": null, "raman_active": true, "kinetic_energy": "S 67%, Sn 24%"}, {"frequency_cm-1": 106, "symmetry": "Ag", "relative_intensity": null, "raman_active": true, "kinetic_energy": "S 61%, Sn 21%, Si 19%"}, {"frequency_cm-1": 106, "symmetry": "Bu (⊥ b)", "relative_intensity": 11, "raman_active": false, "kinetic_energy": "Sn 81%, S 18%"}, {"frequency_cm-1": 110, "symmetry": "Bg", "relative_intensity": null, "raman_active": true, "kinetic_energy": "Sn 53%, S 44%"}, {"frequency_cm-1": 110, "symmetry": "Au (∥ b)", "relative_intensity": 0, "raman_active": false, "kinetic_energy": "S 63%, Sn 35%"}, {"frequency_cm-1": 117, "symmetry": "Bu (⊥ b)", "relative_intensity": 7, "raman_active": false, "kinetic_energy": "S 74%, Sn 18%"}, {"frequency_cm-1": 131, "symmetry": "Bg", "relative_intensity": null, "raman_active": true, "kinetic_energy": "S 74%, Si 20%", "motion": "shifts SiS₄ groups"}, {"frequency_cm-1": 132, "symmetry": "Bu (⊥ b)", "relative_intensity": 31, "raman_active": false, "kinetic_energy": "S 62%, Sn 32%", "motion": "stretches Sn–S"}, {"frequency_cm-1": 141, "symmetry": "Au (∥ b)", "relative_intensity": 2, "raman_active": false, "kinetic_energy": "S 73%, Sn 16%", "motion": "stretches Sn–S"}, {"frequency_cm-1": 145, "symmetry": "Ag", "relative_intensity": null, "raman_active": true, "kinetic_energy": "S 75%, Sn 20%", "motion": "stretches Sn–S"}, {"frequency_cm-1": 154, "symmetry": "Bu (⊥ b)", "relative_intensity": 45, "raman_active": false, "kinetic_energy": "S 57%, Sn 25%, Si 17%"}, {"frequency_cm-1": 158, "symmetry": "Bg", "relative_intensity": null, "raman_active": true, "kinetic_energy": "S 76%, Si 16%", "motion": "stretches Sn–S"}, {"frequency_cm-1": 165, "symmetry": "Bg", "relative_intensity": null, "raman_active": true, "kinetic_energy": "S 77%"}, {"frequency_cm-1": 167, "symmetry": "Bu (⊥ b)", "relative_intensity": 14, "raman_active": false, "kinetic_energy": "S 78%, Sn 19%", "motion": "turns SiS₄ groups"}, {"frequency_cm-1": 167, "symmetry": "Ag", "relative_intensity": null, "raman_active": true, "kinetic_energy": "S 83%", "motion": "turns SiS₄ groups"}, {"frequency_cm-1": 174, "symmetry": "Au (∥ b)", "relative_intensity": 0, "raman_active": false, "kinetic_energy": "S 92%", "motion": "bends SiS₄ groups"}, {"frequency_cm-1": 179, "symmetry": "Ag", "relative_intensity": null, "raman_active": true, "kinetic_energy": "S 88%", "motion": "stretches Sn–S"}, {"frequency_cm-1": 183, "symmetry": "Bg", "relative_intensity": null, "raman_active": true, "kinetic_energy": "S 83%", "motion": "bends SiS₄ groups"}, {"frequency_cm-1": 186, "symmetry": "Au (∥ b)", "relative_intensity": 0, "raman_active": false, "kinetic_energy": "S 77%", "motion": "stretches Sn–S"}, {"frequency_cm-1": 186, "symmetry": "Ag", "relative_intensity": null, "raman_active": true, "kinetic_energy": "S 72%", "motion": "stretches Sn–S"}, {"frequency_cm-1": 196, "symmetry": "Bu (⊥ b)", "relative_intensity": 1, "raman_active": false, "kinetic_energy": "S 87%", "motion": "turns SiS₄ groups"}, {"frequency_cm-1": 197, "symmetry": "Au (∥ b)", "relative_intensity": 0, "raman_active": false, "kinetic_energy": "S 76%", "motion": "stretches Sn–S"}, {"frequency_cm-1": 203, "symmetry": "Ag", "relative_intensity": null, "raman_active": true, "kinetic_energy": "S 87%", "motion": "stretches Sn–S"}, {"frequency_cm-1": 203, "symmetry": "Bg", "relative_intensity": null, "raman_active": true, "kinetic_energy": "S 88%", "motion": "turns SiS₄ groups"}, {"frequency_cm-1": 211, "symmetry": "Bg", "relative_intensity": null, "raman_active": true, "kinetic_energy": "S 84%", "motion": "turns SiS₄ groups"}, {"frequency_cm-1": 212, "symmetry": "Au (∥ b)", "relative_intensity": 0, "raman_active": false, "kinetic_energy": "S 88%", "motion": "turns SiS₄ groups"}, {"frequency_cm-1": 213, "symmetry": "Bu (⊥ b)", "relative_intensity": 3, "raman_active": false, "kinetic_energy": "S 81%", "motion": "bends SiS₄ groups"}, {"frequency_cm-1": 226, "symmetry": "Ag", "relative_intensity": null, "raman_active": true, "kinetic_energy": "S 94%", "motion": "bends SiS₄ groups"}, {"frequency_cm-1": 230, "symmetry": "Bu (⊥ b)", "relative_intensity": 1, "raman_active": false, "kinetic_energy": "S 93%", "motion": "bends SiS₄ groups"}, {"frequency_cm-1": 231, "symmetry": "Au (∥ b)", "relative_intensity": 13, "raman_active": false, "kinetic_energy": "S 88%", "motion": "bends SiS₄ groups"}, {"frequency_cm-1": 247, "symmetry": "Bg", "relative_intensity": null, "raman_active": true, "kinetic_energy": "S 90%", "motion": "bends SiS₄ groups"}, {"frequency_cm-1": 256, "symmetry": "Bu (⊥ b)", "relative_intensity": 10, "raman_active": false, "kinetic_energy": "S 92%", "motion": "bends SiS₄ groups"}, {"frequency_cm-1": 256, "symmetry": "Ag", "relative_intensity": null, "raman_active": true, "kinetic_energy": "S 91%", "motion": "bends SiS₄ groups"}, {"frequency_cm-1": 256, "symmetry": "Au (∥ b)", "relative_intensity": 0, "raman_active": false, "kinetic_energy": "S 89%", "motion": "bends SiS₄ groups"}, {"frequency_cm-1": 263, "symmetry": "Bu (⊥ b)", "relative_intensity": 29, "raman_active": false, "kinetic_energy": "S 86%", "motion": "bends SiS₄ groups"}, {"frequency_cm-1": 267, "symmetry": "Bg", "relative_intensity": null, "raman_active": true, "kinetic_energy": "S 92%", "motion": "bends SiS₄ groups"}, {"frequency_cm-1": 269, "symmetry": "Ag", "relative_intensity": null, "raman_active": true, "kinetic_energy": "S 86%", "motion": "bends SiS₄ groups"}, {"frequency_cm-1": 270, "symmetry": "Au (∥ b)", "relative_intensity": 0, "raman_active": false, "kinetic_energy": "S 92%", "motion": "bends SiS₄ groups"}, {"frequency_cm-1": 271, "symmetry": "Bu (⊥ b)", "relative_intensity": 26, "raman_active": false, "kinetic_energy": "S 85%", "motion": "bends SiS₄ groups"}, {"frequency_cm-1": 277, "symmetry": "Ag", "relative_intensity": null, "raman_active": true, "kinetic_energy": "S 90%", "motion": "bends SiS₄ groups"}, {"frequency_cm-1": 278, "symmetry": "Bg", "relative_intensity": null, "raman_active": true, "kinetic_energy": "S 88%", "motion": "bends SiS₄ groups"}, {"frequency_cm-1": 285, "symmetry": "Au (∥ b)", "relative_intensity": 2, "raman_active": false, "kinetic_energy": "S 90%", "motion": "bends SiS₄ groups"}, {"frequency_cm-1": 291, "symmetry": "Bg", "relative_intensity": null, "raman_active": true, "kinetic_energy": "S 89%", "motion": "bends SiS₄ groups"}, {"frequency_cm-1": 388, "symmetry": "Bu (⊥ b)", "relative_intensity": 0, "raman_active": false, "kinetic_energy": "S 99%", "motion": "stretches Si–S symmetrically"}, {"frequency_cm-1": 394, "symmetry": "Ag", "relative_intensity": null, "raman_active": true, "kinetic_energy": "S 98%", "motion": "stretches Si–S symmetrically"}, {"frequency_cm-1": 394, "symmetry": "Bg", "relative_intensity": null, "raman_active": true, "kinetic_energy": "S 99%", "motion": "stretches Si–S symmetrically"}, {"frequency_cm-1": 396, "symmetry": "Au (∥ b)", "relative_intensity": 0, "raman_active": false, "kinetic_energy": "S 99%", "motion": "stretches Si–S symmetrically"}, {"frequency_cm-1": 494, "symmetry": "Bu (⊥ b)", "relative_intensity": 100, "raman_active": false, "kinetic_energy": "Si 64%, S 36%", "motion": "stretches Si–S antisymmetrically"}, {"frequency_cm-1": 495, "symmetry": "Au (∥ b)", "relative_intensity": 36, "raman_active": false, "kinetic_energy": "Si 61%, S 39%", "motion": "stretches Si–S antisymmetrically"}, {"frequency_cm-1": 496, "symmetry": "Ag", "relative_intensity": null, "raman_active": true, "kinetic_energy": "Si 64%, S 35%", "motion": "stretches Si–S antisymmetrically"}, {"frequency_cm-1": 497, "symmetry": "Bu (⊥ b)", "relative_intensity": 3, "raman_active": false, "kinetic_energy": "Si 60%, S 39%", "motion": "stretches Si–S antisymmetrically"}, {"frequency_cm-1": 498, "symmetry": "Ag", "relative_intensity": null, "raman_active": true, "kinetic_energy": "Si 59%, S 41%", "motion": "stretches Si–S antisymmetrically"}, {"frequency_cm-1": 500, "symmetry": "Bg", "relative_intensity": null, "raman_active": true, "kinetic_energy": "Si 61%, S 39%", "motion": "stretches Si–S antisymmetrically"}, {"frequency_cm-1": 508, "symmetry": "Au (∥ b)", "relative_intensity": 1, "raman_active": false, "kinetic_energy": "Si 67%, S 33%", "motion": "stretches Si–S antisymmetrically"}, {"frequency_cm-1": 508, "symmetry": "Bg", "relative_intensity": null, "raman_active": true, "kinetic_energy": "Si 64%, S 35%", "motion": "stretches Si–S antisymmetrically"}, {"frequency_cm-1": 540, "symmetry": "Bu (⊥ b)", "relative_intensity": 61, "raman_active": false, "kinetic_energy": "Si 65%, S 35%", "motion": "stretches Si–S antisymmetrically"}, {"frequency_cm-1": 547, "symmetry": "Bg", "relative_intensity": null, "raman_active": true, "kinetic_energy": "Si 64%, S 35%", "motion": "stretches Si–S antisymmetrically"}, {"frequency_cm-1": 548, "symmetry": "Au (∥ b)", "relative_intensity": 0, "raman_active": false, "kinetic_energy": "Si 64%, S 36%", "motion": "stretches Si–S antisymmetrically"}, {"frequency_cm-1": 553, "symmetry": "Ag", "relative_intensity": null, "raman_active": true, "kinetic_energy": "Si 64%, S 36%", "motion": "stretches Si–S antisymmetrically"}]}, "ground_state": {"method": "r²SCAN+rVV10", "program": "dft", "energy_above_hull_meV_per_atom": 6, "magnetic_order": "none"}, "notes_on_the_results": {"notes": ["The Born charges, as means over directions and each element's atoms, are 3.37 for Sn, 2.69 for Si and −2.36 for S. A line's dipole needn't follow from the mean Born charges, since their principal values run from 2.46 to 4.25 for Sn, from 1.31 to 4.04 for Si and from −3.29 to −1.05 for S."]}, "run_times": {"this_property": ["r²SCAN+rVV10 finite-difference Γ-point phonons with their ground state (28 atoms, 24 k-points): 12 min on 16 vCPUs (Intel Xeon).", "r²SCAN DFPT permittivity and Born charges with their ground state (28 atoms, 24 k-points, further k-points of its own for the field's response): 48 s on 16 vCPUs (AMD EPYC).", "Together these used 3.4 vCPU-hours."]}}